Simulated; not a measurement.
{"material": "amorphous SiO₂/largely crystalline HfO₂ with an oxide layer of 75% Li and 25% Y", "family": "dipole layers between amorphous silica and largely crystalline hafnia", "design": {"dopant": "Y", "codopant": "Li", "share": 75}, "added_cations_1e14_per_cm2": {"Li": 5.44, "Y": 1.81}, "method": "Learned potentials made this structure. NEP89 quenched the two films, and PET-MAD relaxed them, and then, with every mass set to 25 u, melted the middle of the stack at 5000 K, held it at 3200 K for 4.5 ps, cooled it to 1400 K in 9 ps and then to 100 K, and relaxed it. r²SCAN at 500 eV (PAW, Γ point, dipole correction) then relaxed it for up to 12 steps, towards 0.12 eV/Å. Atoms tagged 0 stayed where the potentials put them, and those tagged 2 moved as one body. The undoped stacks' and crystalline oxides' values were calculated beforehand in the DFT code, with the same PAW files. A threshold shift is the vacuum step of a blank, which is the same stack with a layer of HfO₂, less this stack's.", "check_against_measurements": "This method missed its check: for six elements, differences between mean shifts were 0.32 V off, where 0.25 was allowed and predicting no change gives 0.44. That supports a large change's direction, and not its size. The other quantities are unchecked. No measured shift was compared for Li. Measured with Y alone, in other stacks: −0.14 V for 0.1 nm of its oxide, and −0.22 V for 0.7 nm (Zheng et al., IEEE Transactions on Electron Devices, 2022).", "limits": "There is no silicon channel, gate metal or fixed charge, and the layer was put at the interface by hand. The potentials have no explicit long-range electrostatics. PET-MAD's energies favour large dipoles more than r²SCAN's do, so it probably exaggerates differences between layers. The slab's free faces can set its gap. The melt's height is fixed by an assumed volume for each oxide, which the added thickness mostly repeats.", "note": "This is one small glass. Its step scatters from glass to glass by 0.6 to 1.2 V, depending on the layer, so only the mean of many is a prediction. A state's shares are as the DFT code divides it among the atoms, and another division would give other shares.", "zero_of_the_shifts": "The blank only adds HfO₂ to HfO₂, which should shift nothing, yet its vacuum step lies 0.26 ± 0.05 V from that of the stack with no layer, for an unknown cause. So the zero of these shifts is unsure by about that much, and those from the blank were mostly more negative than the measured ones.", "threshold_shift_of_all_cells_V": {"mean": -0.751, "standard_error": 0.082, "cells": 127, "mean_from_the_stack_with_no_layer": -0.49}, "r2SCAN": {"vacuum_step_hafnia_less_silica_eV": -1.088, "slab_gap_eV": 4.146, "highest_filled_state_shares": {"Si": 0.0, "O": 0.96, "Hf": 0.04, "Y": 0.0, "Li": 0.0}, "lowest_empty_state_shares": {"Si": 0.01, "O": 0.45, "Hf": 0.53, "Y": 0.0, "Li": 0.02}, "threshold_shift_V": 0.467, "largest_force_left_eV_per_angstrom": 0.094, "dopants": {"Li": {"effective_coordination_number": 3.4, "oxygen_bond_angstrom": 2.031, "share_of_its_oxygens_on_Si": 0.82, "share_of_its_oxygens_on_Hf": 0.47}, "Y": {"effective_coordination_number": 4.32, "oxygen_bond_angstrom": 2.216, "share_of_its_oxygens_on_Si": 1.0, "share_of_its_oxygens_on_Hf": 0.11}}, "Si_O_Si_bridges": 38, "oxygens_on_one_Si": 20, "O_O_bonds": 0}, "structure_from_the_learned_potentials": {"cell_angstrom": [10.5, 10.5, 28.0], "elements": "Si O O Si Si O O O O Si O O O Si O Si O Si O O O O Si O Si Si Si Si O O Si O O O Si Si Si Si O O O O Si O O O Si O O O O O O O O Si O O O O O O O O O Si O Si O Si O Si O O O Hf O O Hf O Hf Hf Hf O O Hf Hf O Hf O O O Hf O Hf O O O O O Hf Hf O O Hf O Hf O O O O O O Hf Hf O O Hf O O O O O Hf O Hf O O O Hf O Hf O O O Hf Hf O O Hf O O O O O Y O Li Li Li O Li O Li O O Li Y", "tags": "01111010111010101101110001110011001101001000010100111111110111100010000121221121212121122221121111212221221111211112212212112222221221121211212111111111111111", "positions_angstrom": [[6.169, 8.598, 8.518], [10.02, 7.708, 14.863], [9.959, 3.247, 9.587], [0.699, 8.876, 11.104], [7.435, 6.052, 11.137], [3.147, 6.063, 6.759], [4.094, 5.349, 9.404], [7.966, 6.501, 6.015], [4.945, 8.184, 9.539], [6.18, 6.983, 13.77], [9.838, 3.412, 12.277], [3.481, 0.656, 8.178], [8.066, 4.599, 10.927], [1.668, 5.991, 7.449], [4.17, 7.078, 11.55], [1.436, 3.488, 6.15], [2.364, 1.878, 15.244], [10.408, 7.443, 16.471], [7.749, 8.847, 8.709], [8.097, 2.292, 13.887], [4.973, 0.87, 10.226], [1.408, 7.429, 11.387], [9.06, 3.06, 6.495], [9.16, 4.525, 7.14], [2.323, 1.757, 8.366], [9.612, 4.164, 10.829], [5.889, 10.005, 13.503], [1.383, 6.125, 10.43], [2.502, 4.258, 5.136], [5.231, 5.897, 5.359], [8.908, 7.922, 9.412], [10.386, 5.551, 10.566], [0.892, 1.212, 8.888], [1.892, 6.64, 8.929], [4.777, 6.617, 10.151], [9.329, 3.38, 13.848], [6.396, 6.218, 6.502], [0.022, 9.106, 14.068], [6.425, 4.864, 7.44], [9.197, 1.808, 7.529], [6.782, 6.051, 12.615], [5.918, 7.503, 7.358], [6.14, 3.351, 6.863], [2.119, 2.193, 6.814], [5.834, 2.175, 7.932], [2.942, 2.916, 9.35], [3.899, 4.96, 5.786], [1.593, 9.275, 14.223], [10.445, 3.09, 5.555], [4.702, 3.563, 6.114], [5.219, 2.404, 14.155], [1.157, 6.513, 16.798], [2.238, 4.898, 11.033], [1.866, 9.948, 11.021], [6.324, 6.205, 10.017], [3.502, 4.095, 10.318], [4.454, 3.754, 11.531], [9.109, 0.927, 10.213], [7.493, 2.953, 5.98], [0.856, 3.553, 16.823], [8.391, 7.333, 10.853], [10.25, 8.746, 9.78], [9.36, 10.179, 14.448], [9.209, 6.753, 8.346], [0.376, 6.528, 6.528], [5.028, 0.92, 8.597], [10.183, 9.169, 12.383], [9.854, 1.72, 9.011], [5.696, 10.062, 8.097], [9.309, 6.097, 6.898], [1.32, 4.409, 7.509], [0.884, 2.224, 15.835], [7.438, 10.115, 21.046], [5.868, 8.651, 19.146], [2.184, 2.379, 22.811], [5.688, 3.751, 21.336], [6.914, 6.684, 15.194], [8.002, 3.261, 16.874], [3.94, 6.334, 22.439], [1.893, 1.139, 18.892], [2.187, 3.749, 21.338], [5.831, 10.029, 16.966], [9.187, 9.001, 21.339], [3.336, 5.016, 15.717], [5.69, 5.189, 22.862], [7.749, 2.227, 18.718], [0.418, 2.558, 18.699], [7.436, 7.589, 20.854], [0.44, 6.336, 22.439], [0.435, 7.588, 20.854], [9.187, 7.63, 22.812], [5.785, 2.696, 19.107], [3.904, 8.241, 18.667], [5.689, 10.439, 22.861], [6.755, 2.172, 15.505], [4.268, 10.338, 18.248], [9.1, 6.669, 17.154], [5.932, 4.282, 15.821], [2.184, 7.629, 22.814], [7.39, 0.904, 17.165], [2.187, 9.0, 21.34], [7.439, 6.336, 22.438], [3.932, 7.588, 20.855], [4.296, 9.846, 13.221], [0.438, 1.086, 22.436], [0.437, 10.113, 21.048], [0.395, 10.025, 18.652], [4.676, 8.263, 16.666], [2.09, 8.896, 19.178], [0.232, 1.154, 16.854], [0.434, 2.337, 20.852], [8.918, 4.718, 14.61], [3.487, 3.298, 17.531], [4.974, 6.206, 16.29], [7.661, 7.718, 18.574], [9.187, 10.439, 22.862], [3.931, 2.337, 20.853], [3.986, 3.062, 15.552], [0.439, 4.865, 21.049], [2.188, 10.438, 22.863], [9.481, 1.022, 19.01], [5.685, 2.38, 22.807], [1.825, 3.983, 19.242], [2.25, 4.998, 17.532], [2.19, 5.188, 22.864], [3.938, 1.086, 22.437], [9.185, 2.38, 22.808], [3.938, 4.864, 21.049], [5.685, 7.63, 22.81], [9.188, 3.751, 21.336], [9.185, 3.604, 19.202], [7.438, 1.087, 22.435], [3.937, 10.113, 21.049], [9.24, 8.841, 19.244], [4.643, 6.731, 14.204], [5.687, 9.001, 21.338], [3.977, 1.79, 18.71], [7.433, 2.34, 20.852], [5.028, 1.606, 16.646], [7.873, 5.18, 16.314], [9.189, 5.189, 22.862], [6.607, 6.113, 17.719], [7.438, 4.866, 21.046], [3.751, 6.301, 18.038], [7.462, 8.839, 16.977], [3.938, 9.616, 11.019], [6.269, 0.027, 14.996], [3.185, 8.168, 13.916], [9.145, 0.044, 16.36], [4.027, 5.431, 12.591], [6.654, 0.34, 12.378], [2.713, 0.231, 14.203], [0.052, 2.567, 14.512], [8.018, 8.456, 15.151], [0.092, 8.964, 17.0], [6.598, 8.513, 13.457], [5.358, 2.196, 11.974], [8.762, 0.624, 12.324]]}, "structure_after_r2SCAN": {"cell_angstrom": [10.5, 10.5, 28.0], "elements": "Si O O Si Si O O O O Si O O O Si O Si O Si O O O O Si O Si Si Si Si O O Si O O O Si Si Si Si O O O O Si O O O Si O O O O O O O O Si O O O O O O O O O Si O Si O Si O Si O O O Hf O O Hf O Hf Hf Hf O O Hf Hf O Hf O O O Hf O Hf O O O O O Hf Hf O O Hf O Hf O O O O O O Hf Hf O O Hf O O O O O Hf O Hf O O O Hf O Hf O O O Hf Hf O O Hf O O O O O Y O Li Li Li O Li O Li O O Li Y", "tags": "01111010111010101101110001110011001101001000010100111111110111100010000121221121212121122221121111212221221111211112212212112222221221121211212111111111111111", "positions_angstrom": [[6.169, 8.598, 8.518], [10.37, 7.737, 14.75], [9.998, 3.262, 9.505], [0.798, 8.892, 10.992], [7.523, 6.028, 11.083], [3.147, 6.063, 6.759], [4.127, 5.344, 9.405], [7.966, 6.501, 6.015], [4.988, 8.163, 9.568], [6.459, 7.055, 13.707], [10.037, 3.391, 12.158], [3.481, 0.656, 8.178], [8.148, 4.569, 10.887], [1.668, 5.991, 7.449], [4.247, 7.034, 11.58], [1.436, 3.488, 6.15], [2.739, 1.926, 15.118], [10.814, 7.484, 16.34], [7.749, 8.847, 8.709], [8.452, 2.321, 13.874], [5.006, 0.871, 10.224], [1.477, 7.45, 11.343], [9.06, 3.06, 6.495], [9.16, 4.525, 7.14], [2.323, 1.757, 8.366], [9.701, 4.169, 10.758], [6.155, 10.065, 13.426], [1.436, 6.125, 10.429], [2.502, 4.258, 5.136], [5.231, 5.897, 5.359], [8.932, 7.941, 9.39], [10.434, 5.575, 10.529], [0.892, 1.212, 8.888], [1.892, 6.64, 8.929], [4.836, 6.589, 10.172], [9.664, 3.418, 13.76], [6.396, 6.218, 6.502], [0.308, 9.151, 13.964], [6.425, 4.864, 7.44], [9.197, 1.808, 7.529], [6.912, 6.025, 12.571], [5.918, 7.503, 7.358], [6.14, 3.351, 6.863], [2.119, 2.193, 6.814], [5.834, 2.175, 7.932], [2.95, 2.924, 9.342], [3.899, 4.96, 5.786], [1.882, 9.345, 14.049], [10.445, 3.09, 5.555], [4.702, 3.563, 6.114], [5.61, 2.466, 14.062], [1.578, 6.561, 16.624], [2.269, 4.89, 11.034], [1.973, 9.947, 10.839], [6.38, 6.174, 9.992], [3.528, 4.091, 10.32], [4.5, 3.734, 11.514], [9.12, 0.93, 10.194], [7.493, 2.953, 5.98], [1.288, 3.605, 16.689], [8.447, 7.336, 10.831], [10.284, 8.762, 9.72], [9.661, 10.209, 14.415], [9.209, 6.753, 8.346], [0.376, 6.528, 6.528], [5.028, 0.92, 8.597], [10.362, 9.227, 12.312], [9.854, 1.72, 9.011], [5.696, 10.062, 8.097], [9.309, 6.097, 6.898], [1.32, 4.409, 7.509], [1.261, 2.287, 15.697], [7.915, 10.142, 20.92], [6.335, 8.694, 19.035], [2.661, 2.406, 22.685], [6.165, 3.778, 21.21], [7.281, 6.756, 15.078], [8.42, 3.335, 16.763], [4.417, 6.361, 22.313], [2.353, 1.182, 18.742], [2.665, 3.776, 21.212], [6.254, 10.065, 16.881], [9.664, 9.028, 21.213], [3.726, 5.052, 15.609], [6.167, 5.216, 22.736], [8.213, 2.283, 18.602], [0.88, 2.589, 18.572], [7.913, 7.616, 20.728], [0.917, 6.363, 22.313], [0.912, 7.615, 20.728], [9.664, 7.657, 22.686], [6.246, 2.761, 18.982], [4.361, 8.286, 18.572], [6.166, 10.466, 22.736], [7.118, 2.246, 15.45], [4.73, 10.388, 18.194], [9.528, 6.705, 17.052], [6.33, 4.329, 15.74], [2.662, 7.656, 22.688], [7.776, 0.973, 17.079], [2.664, 9.027, 21.214], [7.916, 6.362, 22.312], [4.409, 7.615, 20.729], [4.551, 9.896, 13.207], [0.915, 1.113, 22.31], [0.915, 10.14, 20.922], [0.849, 10.045, 18.531], [5.104, 8.314, 16.594], [2.548, 8.94, 19.052], [0.631, 1.212, 16.715], [0.911, 2.364, 20.726], [9.288, 4.789, 14.475], [3.937, 3.384, 17.423], [5.363, 6.237, 16.22], [8.116, 7.76, 18.458], [9.665, 10.466, 22.736], [4.408, 2.364, 20.727], [4.354, 3.101, 15.436], [0.916, 4.892, 20.923], [2.665, 10.465, 22.737], [9.936, 1.054, 18.886], [6.162, 2.407, 22.682], [2.276, 4.02, 19.118], [2.659, 5.055, 17.415], [2.668, 5.214, 22.738], [4.415, 1.113, 22.311], [9.662, 2.407, 22.682], [4.415, 4.891, 20.923], [6.162, 7.657, 22.684], [9.665, 3.778, 21.21], [9.658, 3.65, 19.073], [7.916, 1.114, 22.309], [4.414, 10.14, 20.923], [9.709, 8.871, 19.12], [4.942, 6.836, 14.203], [6.164, 9.028, 21.212], [4.428, 1.849, 18.578], [7.91, 2.367, 20.726], [5.385, 1.635, 16.538], [8.273, 5.244, 16.194], [9.666, 5.216, 22.736], [7.035, 6.18, 17.604], [7.916, 4.893, 20.92], [4.16, 6.343, 17.941], [7.916, 8.907, 16.879], [4.02, 9.614, 11.048], [6.614, 0.046, 14.907], [3.468, 8.198, 13.922], [9.522, 0.066, 16.309], [4.234, 5.416, 12.645], [6.871, 0.438, 12.302], [3.035, 0.269, 14.17], [0.441, 2.646, 14.369], [8.367, 8.531, 15.037], [0.528, 9.001, 16.87], [6.854, 8.567, 13.298], [5.549, 2.221, 11.902], [8.975, 0.677, 12.313]]}, "run_times": ["melt and quench of 2 cells with the learned potential PET-MAD, 64 runs (158 atoms): 1,985 to 5,179 s each on 4 vCPUs (AMD EPYC, Intel Xeon).", "r²SCAN relaxation, 127 runs (158 atoms): 90 to 595 s each on 16 vCPUs (AMD EPYC, Intel Xeon).", "HSE06 single point, 4 runs (158 atoms): 403 to 1,016 s each on 16 vCPUs (AMD EPYC, Intel Xeon)."]}